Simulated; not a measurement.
{"formula": "CaNi2As2", "space_group": "I4/mmm", "property": "band gap", "method": {"name": "HSE06, without phonons or spin–orbit coupling", "program": "dft", "known_error": "In our tests HSE06 closed several narrow gaps, of up to 0.3 eV, and an optical one of 0.75 eV. A zero can also be false where the real crystal has a lower symmetry."}, "structure": {"cell": {"a": 4.055, "c": 9.935}, "sites": [["Ca", "2a", 0, 0, 0], ["Ni", "4d", 0, 0.5, 0.25], ["As", "4e", 0, 0, 0.3678]], "relaxed_in": "r²SCAN", "starting_structure": "a calculated one from the Alexandria database"}, "values": {"band_gap_eV": 0.0}, "measured": ["Measured: band gap 0 eV (a metal, no gap)."], "ground_state": {"method": "r²SCAN", "program": "dft", "energy_above_hull_meV_per_atom": 0, "band_gap_eV": 0.0, "magnetic_order": "none"}, "notes_on_the_results": {"notes": ["The remaining notes are on the crystal's structure and ground state.", "The crystal's relaxation began in space group C2/m with 5 atoms in the primitive cell, and ended within 0.03 Å of the higher symmetry of space group I4/mmm."]}, "run_times": {"this_property": ["HSE06 single point with band energies (5 atoms, 180 k-points, bands at 10 k-points): 15 s on 16 vCPUs (AMD EPYC)."]}}